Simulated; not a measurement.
{"formula": "TiMnCu4Ga2", "space_group": "P4/mmm", "property": "relaxed structure and formation energy", "method": {"name": "r²SCAN", "program": "dft", "known_error": "On magnetic metals in our tests, it missed measured formation enthalpies by 0.08 eV per atom and volumes by 2% on average. Its competing phases and elements may have used any of our builds. Put on one zero, their energies agreed within 0.13 meV per atom in nine of ten, but about one magnetic run in fifty ended in another state."}, "notes": ["A learned potential took the relaxation's first steps, and DFT finished it. No distortion of lower symmetry was looked for, except any that an order of spins or orbitals brings, so the crystal may be unstable against one.", "The hull is built from a list of measured and predicted phases of these elements, in the same method. Most of those were relaxed by a learned potential and then loosely by DFT, which in a few left the potential's cell as it was.", "In our tests the cohesive energies of 22 transition metals missed by 0.4 eV per atom on average, and a compound carries its elements' errors in proportion.", "The states at the Fermi level are averaged over about 0.1 eV.", "A label such as Ga1 counts that element's sites, in the structure's order.", "Our list of phases has no other structure of this formula, so none was compared.", "r²SCAN can give a metal moments that are too large, or that the real one lacks, and can choose the wrong order."], "structure": {"cell": {"a": 4.235, "c": 5.859}, "sites": [["Ti", "1a", 0, 0, 0], ["Mn", "1d", 0.5, 0.5, 0.5], ["Cu", "4i", 0, 0.5, 0.2513], ["Ga", "1b", 0, 0, 0.5], ["Ga", "1c", 0.5, 0.5, 0]], "relaxed_in": "r²SCAN", "before_relaxation": {"source": "a calculated one from the Open Quantum Materials Database", "space_group": "P4/mmm", "cell": {"a": 4.231, "c": 5.958}, "sites": [["Ti", "1a", 0, 0, 0], ["Mn", "1d", 0.5, 0.5, 0.5], ["Cu", "4i", 0, 0.5, 0.2543], ["Ga", "1b", 0, 0, 0.5], ["Ga", "1c", 0.5, 0.5, 0]]}}, "values": {"formation_energy_eV_per_atom": -0.193, "energy_above_hull_meV_per_atom": 43, "cohesive_energy_eV_per_atom": 3.84, "band_gap_eV": 0.0, "states_at_fermi_level_per_eV_per_atom": 0.35, "unenhanced_sommerfeld_coefficient_mJ_per_K2_per_mol_of_atoms": 0.82, "density_g_per_cm3": 7.84, "volume_Å3_per_atom": 13.14, "magnetic_order": "ferromagnetic", "kind_of_order_is_decided_in_this_method": true, "net_moment_μB_per_formula_unit": 4.08, "dimensions_of_bonding": 3, "is_polar": false, "nearest_neighbours_Å": {"Cu–Ga": 2.57, "Mn–Cu": 2.57, "Ti–Cu": 2.58}, "neighbours": {"Ti": "8 Cu at 2.58 Å and 6 Ga (2 at 2.93 and 4 at 2.99 Å)", "Mn": "8 Cu at 2.57 Å and 6 Ga (2 at 2.93 and 4 at 2.99 Å)", "Cu": "2 Mn at 2.57 Å, 4 Ga (2 at 2.57 and 2 at 2.58 Å), 2 Ti at 2.58 Å and 6 Cu (1 at 2.91, 1 at 2.94 and 4 at 2.99 Å)", "Ga1": "8 Cu at 2.57 Å, 2 Ti at 2.93 Å and 4 Mn at 2.99 Å", "Ga2": "8 Cu at 2.58 Å, 2 Mn at 2.93 Å and 4 Ti at 2.99 Å"}, "lowest_mixture_of_other_formulas": [{"formula": "Mn2Cu3Ga", "space_group": "R-3m", "share_of_atoms": 0.375, "formation_energy_eV_per_atom": -0.174, "structure_is_from": "the Materials Project"}, {"formula": "TiCuGa2", "space_group": "P4/mmm", "share_of_atoms": 0.25, "formation_energy_eV_per_atom": -0.4, "structure_is_from": "OQMD"}, {"formula": "TiCuGa", "space_group": "P6_3/mmc", "share_of_atoms": 0.188, "formation_energy_eV_per_atom": -0.379, "structure_is_by_analogy": true}, {"formula": "Cu", "share_of_atoms": 0.188}], "energy_above_that_mixture_meV_per_atom": 43}, "notes_on_the_results": {"notes": ["The formation energy is relative to ω-Ti (lower in r²SCAN than its usual form), antiferromagnetic δ-Mn (lower in r²SCAN than its usual form), fcc Cu and α-Ga."]}, "run_times": {"relaxation_and_ground_state": ["The learned potential PET-OMat, first guess at the structure, which DFT may not use (8 atoms): 8 s on 4 vCPUs (AMD EPYC).", "r²SCAN single point, 8 runs (spin-polarised): from 12 s (8 atoms, 294 k-points, light settings) to 96 s (8 atoms, 810 k-points) on 4 vCPUs (Intel Xeon), summing to 3.9 min.", "r²SCAN single point, 7 runs (spin-polarised): from 9 s (16 atoms, 144 k-points, light settings) to 74 s (32 atoms, 288 k-points) on 16 vCPUs, summing to 2.8 min.", "r²SCAN relaxation, 9 runs (spin-polarised): from 11 s (8 atoms, 392 k-points, 5 steps) to 77 s (32 atoms, 288 k-points, 5 steps) on 16 vCPUs, summing to 5.0 min.", "r²SCAN single point with band energies (8 atoms, 1,152 k-points, bands at 207 k-points, spin-polarised): 32 s on 16 vCPUs (Intel Xeon).", "Together these used 2.5 vCPU-hours."]}}